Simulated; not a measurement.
{"formula": "YPtSi", "space_group": "Pnma", "property": "surface energy and work function", "of": {"face": "(0 0 1)", "termination": "PtSi, with Y at 0.86 Å beneath it as cut"}, "method": {"name": "r²SCAN on a slab", "program": "dft", "known_error": "In our r²SCAN tests, work functions were 0.2 eV too low on average and up to 0.7 (37 faces of 16 crystals), and five elements' mean surface energies within 21% of measurement; compounds' are untested."}, "notes": ["The surface stress is rough: in our test on one face of a metal, it went from 0.8 to 1.9 N/m with the mesh and the thickness.", "The slab is bare and stoichiometric. A learned potential (PET-OMat) chose its cut and starting positions, from which r²SCAN relaxed it. A reconstruction may have been missed, and no other thickness was tried.", "The values leave out spin–orbit coupling.", "The remaining notes are on the crystal's structure and ground state.", "A real form can lie above another if it is made at high pressure or temperature. DFT can also misrank two forms, as r²SCAN puts rutile above anatase, and hcp Co above bcc."], "caution": "The crystal's structure or ground state is in some doubt; see the notes after the results.", "values": {"surface_energy_J_per_m2": 1.77, "work_function_eV": 4.42, "tensile_surface_stress_averaged_over_directions_N_per_m": 1.7, "outer_atoms_move_out_from_slab_middle_A": {"Si": -0.07, "Pt": -0.34}}, "structure": {"cell": {"a": 7.02, "b": 4.275, "c": 7.445}, "sites": [["Y", "4c", 0.0032, 0.25, 0.2014], ["Pt", "4c", 0.3008, 0.25, 0.9154], ["Si", "4c", 0.1867, 0.25, 0.588]], "relaxed_in": "r²SCAN", "starting_structure": "a calculated one from the Materials Project", "slab": {"atoms": 24, "thickness_A": 14.9, "surface_cell": {"a": 4.27, "b": 7.02, "gamma": 90.0}}}, "ground_state": {"method": "r²SCAN", "program": "dft", "energy_above_hull_meV_per_atom": 8, "magnetic_order": "none"}, "notes_on_the_results": {"notes": ["The cut breaks 13.3 Pt–Si (2.50 Å), 13.3 Y–Pt (2.98 to 3.19 Å), 13.3 Y–Si (3.10 to 3.15 Å) and 6.7 Y–Y (3.68 Å) bonds per nm², for the two new faces together.", "The remaining notes are on the crystal's structure and ground state.", "The crystal lies 8 meV per atom above another structure of this formula, one built by analogy with a form of YPdSi, in space group Pmmn."]}, "run_times": {"this_property": ["The learned potential PET-OMat, first guess at the structure, which DFT may not use (12 atoms): 14 s on 4 vCPUs (Intel Xeon).", "The learned potential PET-OMat, screening and relaxations of candidate slabs, 3 runs (at most 112 atoms): from 36 s (1 face) to 4.5 min (14 faces) on 16 vCPUs (Intel Xeon), summing to 6.0 min.", "r²SCAN relaxation in a fixed cell, 4 runs (cell with vacuum): from 26 s to 46 s (both of those: 24 atoms, 45 k-points, 5 steps) on 16 vCPUs (AMD EPYC), summing to 2.4 min.", "r²SCAN single point, 7 runs: from 17 s (12 atoms, 936 k-points) to 67 s (24 atoms, 104 k-points, cell with vacuum) on 16 vCPUs (AMD EPYC), summing to 3.9 min.", "Together these used 3.3 vCPU-hours.", "These runs were for 4 cuts of its faces together."]}}